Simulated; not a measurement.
{"formula": "TaMn4Rh", "space_group": "F-43m", "property": "relaxed structure and formation energy", "method": {"name": "r²SCAN", "program": "dft", "known_error": "On magnetic metals in our tests, it missed measured formation enthalpies by 0.08 eV per atom and volumes by 2% on average. Its competing phases and elements may have used any of our builds. Put on one zero, their energies agreed within 0.13 meV per atom in nine of ten, but about one magnetic run in fifty ended in another state."}, "notes": ["A learned potential took the relaxation's first steps, and DFT finished it. No distortion of lower symmetry was looked for, except any that an order of spins or orbitals brings, so the crystal may be unstable against one.", "The values with spin–orbit coupling rest on a further run, with no atom moved and the spins started along c. All the others leave it out.", "The hull is built from a list of measured and predicted phases of these elements, in the same method. Most of those were relaxed by a learned potential and then loosely by DFT, which in a few left the potential's cell as it was.", "In our tests the cohesive energies of 22 transition metals missed by 0.4 eV per atom on average, and a compound carries its elements' errors in proportion.", "The states at the Fermi level are averaged over about 0.1 eV.", "The formation energy is relative to bcc Ta, antiferromagnetic δ-Mn (lower in r²SCAN than its usual form) and fcc Rh.", "Our list of phases has no other structure of this formula, so none was compared.", "r²SCAN can give a metal moments that are too large, or that the real one lacks, and can choose the wrong order."], "caution": "Some of these results are doubtful; see the notes after them.", "values": {"formation_energy_eV_per_atom": -0.057, "energy_above_hull_meV_per_atom": 208, "cohesive_energy_eV_per_atom": 4.44, "band_gap_eV": 0.0, "states_at_fermi_level_per_eV_per_atom": 0.56, "unenhanced_sommerfeld_coefficient_mJ_per_K2_per_mol_of_atoms": 1.32, "density_g_per_cm3": 10.11, "volume_Å3_per_atom": 13.78, "magnetic_order": "antiferromagnetic", "kind_of_order_is_decided_in_this_method": true, "net_moment_μB_per_formula_unit": 0.0, "formation_energy_with_spin_orbit_eV_per_atom": -0.058, "band_gap_with_spin_orbit_eV": 0.0, "states_at_fermi_level_with_spin_orbit_per_eV_per_atom": 0.56, "dimensions_of_bonding": 3, "is_polar": false, "nearest_neighbours_Å": {"Mn–Mn": 2.42, "Mn–Rh": 2.86, "Ta–Mn": 2.87}, "neighbours": {"Ta": "12 Mn at 2.87 Å and 4 Rh at 2.99 Å", "Mn": "6 Mn (3 at 2.42 and 3 at 2.47 Å), 3 Rh at 2.86 Å and 3 Ta at 2.87 Å [icosahedron]", "Rh": "12 Mn at 2.86 Å and 4 Ta at 2.99 Å"}, "lowest_mixture_of_other_formulas": [{"formula": "Mn3Rh", "space_group": "Pm-3m", "share_of_atoms": 0.667, "formation_energy_eV_per_atom": -0.331, "structure_is_from": "the Materials Project"}, {"formula": "TaMn", "space_group": "Pm-3m", "share_of_atoms": 0.333, "formation_energy_eV_per_atom": -0.131, "structure_is_by_analogy": true}], "energy_above_that_mixture_meV_per_atom": 208}, "structure": {"cell": {"a": 6.915}, "sites": [["Ta", "4a", 0, 0, 0], ["Mn", "16e", 0.6235, 0.6235, 0.6235], ["Rh", "4c", 0.25, 0.25, 0.25]], "relaxed_in": "r²SCAN", "before_relaxation": {"source": "a calculated one from the Alexandria database", "space_group": "F-43m", "cell": {"a": 6.695}, "sites": [["Ta", "4a", 0, 0, 0], ["Mn", "16e", 0.6231, 0.6231, 0.6231], ["Rh", "4c", 0.25, 0.25, 0.25]]}}, "notes_on_the_results": {"notes": ["In its magnetic order, a distortion strains the crystal by up to 1.4% and shifts atoms by up to 0.05 Å, which is averaged out in the structure that is given."]}, "run_times": {"relaxation_and_ground_state": ["The learned potential PET-OMat, first guess at the structure, which DFT may not use (6 atoms): 8 s on 4 vCPUs (AMD EPYC).", "r²SCAN single point, 19 runs: from 6 s (6 atoms, 8×8×8 k-mesh, light settings) to 43 s (12 atoms, 256 k-points, spin-polarised, light settings) on 4 vCPUs (Intel Xeon), summing to 7.2 min.", "r²SCAN single point, 3 runs (12 atoms, spin-polarised): from 14 s (256 k-points, light settings) to 44 s (490 k-points) on 16 vCPUs (Intel Xeon), summing to 84 s.", "r²SCAN relaxation, 2 runs (6 atoms, 8×8×8 k-mesh, spin-polarised): 25 s (8 steps) and 33 s (5 steps) on 4 vCPUs (Intel Xeon).", "r²SCAN relaxation, 3 runs (spin-polarised, 7 steps): from 25 s (6 atoms, 8×8×8 k-mesh) to 43 s (12 atoms, 256 k-points) on 16 vCPUs (Intel Xeon), summing to 1.8 min.", "r²SCAN single point, 2 runs (6 atoms, 8×8×8 k-mesh, spin-polarised, light settings): 24 to 40 s each on 4 vCPUs (Intel Xeon).", "r²SCAN single point with band energies (12 atoms, 490 k-points, bands at 129 k-points, spin-polarised): 45 s on 16 vCPUs (Intel Xeon).", "r²SCAN single point with density of states (12 atoms, 108 k-points, 864-point k-mesh for the density of states, spin-polarised): 23 s on 16 vCPUs (Intel Xeon).", "r²SCAN+SOC single point with density of states (12 atoms, 108 k-points, 864-point k-mesh for the density of states): 56 s on 16 vCPUs (Intel Xeon).", "Together these used 2.0 vCPU-hours."]}}